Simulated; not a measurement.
{"formula": "CaZrIrO6", "space_group": "P-31c", "property": "magnetocrystalline anisotropy and orbital moments", "method": {"name": "r²SCAN with spin–orbit coupling, in the projected form, by second variation", "program": "dft", "known_error": "Our tests hardly cover such a crystal, and so don't give its error. r²SCAN has no unique form for spins that can tilt. On 60 random magnets with small cells, in the DFT code but with older PAW data and coarser k-meshes, the spin–orbit part in its multicollinear form, which we trust less, differed from the projected form's by a median of 21%, and had the other sign for 6. In the projected form, second variation came within 10% of self-consistent runs for 56 of the 58 of those that had both."}, "notes": ["These values belong to the calculated collinear order, which may well not be the real one, and another order would have others.", "With so heavy an element, second variation can be a third off a self-consistent result.", "With 4d and 5d ions we have set three insulators against measurements, whose sizes are uncertain by a factor of two or three. For SrRu₂O₆ and NaOsO₃ r²SCAN gave the measured easy axis, but a smaller size, by up to about five times, or fifteen with canting left out. For (NH₄)₂ReF₆, with rubidium standing in for its ammonium, it gave about twice the size that a powder's susceptibility suggests, and the other sign.", "The anisotropy is for 0 K, and includes the dipolar energy. We haven't tested the orbital moments against measurements.", "The remaining notes are on the crystal's structure and ground state.", "With spin–orbit coupling a gap in r²SCAN is usually too narrow, so it needn't be nearer the real one than the gap without.", "The magnetic orders were compared without spin–orbit coupling, which is strong on Ir, and can change which is lowest.", "r²SCAN can choose the wrong magnetic order, or give one to a crystal that really has none."], "caution": "The crystal's structure or ground state is in some doubt; see the notes after the results.", "structure": {"cell": {"a": 5.322, "c": 9.85}, "sites": [["Ca", "2b", 0, 0, 0], ["Zr", "2c", "1/3", "2/3", 0.25], ["Ir", "2d", "2/3", "1/3", 0.25], ["O", "12i", 0.0233, 0.3744, 0.6409]], "relaxed_in": "r²SCAN", "starting_structure": "a calculated one from the Alexandria database"}, "values": {"anisotropy_constant_MJ_per_m3": 7.64, "anisotropy_energy_meV_per_magnetic_atom": 5.8, "easy_axis": "[0.18 0 1]", "hard_axis": "[1 0 −0.05]", "direction_is_clear_of_the_known_error": null, "orbital_moments_μB": {"spins along [0.18 0 1]": {"Ir": -0.03, "O": 0.011}, "spins along [120]": {"Ir": -0.02, "O": 0.012}}}, "ground_state": {"method": "r²SCAN", "program": "dft", "energy_above_hull_meV_per_atom": 75, "magnetic_order": "antiferromagnetic", "kind_of_order_is_decided_in_this_method": null}, "notes_on_the_results": {"notes": ["In the calculated order, spins are opposed in 2/3 of the Ir–Ir pairs at 5.32 Å and in 2/3 at 5.80 Å. The real crystal's pattern can be another.", "These values may be far off, even in sign, since it is an insulator whose Ir has a d orbital of the minority spin that is 51% full.", "Spin–orbit coupling is added to the collinear state by second variation. In r²SCAN the spin moments within atomic spheres are Ir ±1.16, O ±0.17 μB. Without spin–orbit coupling, and on a rough k-mesh, the gap is about 0.9 eV.", "The easiest direction comes out as [0.18 0 1]. Spins along [120] cost 5.76 meV per magnetic atom more, and along [1 0 −0.05], the hardest, 6.34. The barrier between the first two is K = 7.64 MJ/m³, to within about 0.05 from the k-points and their smearing. The order has less symmetry than the crystal, and this is for the domain whose spins are reversed by the shortest step along [110] and kept by that along a.", "In meV per magnetic atom, the energy along [120] less that along [0.18 0 1] is made of +5.76 from spin–orbit coupling in second variation and +0.01 from the dipolar fields between the atoms (without a sample's shape). Half the change in each element's spin–orbit energy is Ca −0.01, Zr +0.47, Ir +4.22, O +0.07. That splits what two elements cause together equally between them, and would add up to the first part if second order were exact.", "Orbital moments are means over a site's atoms, projected on orthogonalised (Löwdin) atomic orbitals, in second variation, and positive where parallel to the atom's spin.", "The dipolar part is summed over the spin density of the run without spin–orbit coupling. It leaves out each atom's field on itself, taking an atom to be all the points that lie nearest to it.", "In its projected form, r²SCAN sees the spin density only along the direction that is being tested, so a tilt of the spins away from that direction has no exchange field.", "The finest k-mesh has 360 points, with a smearing of 0.05 eV. The directions are compared by their free energies at that smearing. The PAW data and the cutoff, of 627 eV, are the defaults of the DFT code.", "The remaining notes are on the crystal's structure and ground state.", "The magnetic order is undecided, since the states that were compared may fill their orbitals differently.", "The ground state's band edges weren't searched for again with spin–orbit coupling, so its gap with that may be too wide.", "Without a U, the gap in r²SCAN of a compound with moments on an open d shell can be several times too narrow.", "Whether the kind of magnetic order is decided isn't given."]}, "run_times": {"this_property": ["r²SCAN single point (36 atoms, 45 k-points, spin-polarised): 16 s on 8 vCPUs (Intel Xeon).", "NumPy and SciPy, dipolar sum over the spin density: 14 s on 8 vCPUs (Intel Xeon).", "r²SCAN single point with force-theorem magnetic anisotropy, continued from the converged state (36 atoms, 45 k-points, 360-point k-mesh for the non-self-consistent bands, spin-polarised): 5.8 min on 8 vCPUs (Intel Xeon).", "Together these used 51 vCPU-minutes."]}}